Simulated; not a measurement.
{"formula": "ZnPdF6", "space_group": "R-3", "property": "point defect", "of": {"defect": "Li on Zn's site"}, "method": {"name": "DD-RSH-CAM supercell at one k-point, with the atoms held where r²SCAN left them after a search in PBEsol, and corrected for its size", "program": "VASP 6.6.1, with our DFT code for the band gap and the permittivities, and pydefect 0.10.1 for the correction", "known_error": "Four deep acceptors' levels were 0.4 to 1.2 eV deeper than measured."}, "notes": ["Charges from +1 to −1 were calculated, in a supercell of 64 atoms whose images lie 9.9 Å apart. There, at one mean-value k-point, away from Γ, VASP relaxed nine defect structures with PBEsol, and then, with r²SCAN, the best at each charge that the defect held. A relaxation stops, often at its first step in the second functional, once it is predicted to gain under 4 meV more in the first or 8 meV in the second, and that gain is counted. One that runs out of steps may have up to 50 meV left. The size correction (after Kumagai and Oba) uses a static permittivity of 6.0 to 7.0 by axis.", "VASP then ran DD-RSH-CAM on three of the defect's structures and on the perfect cell, with the atoms held. Those are the states that were stable in r²SCAN or might become so, and the hybrid hasn't tested any other charge. The valence-band top is the perfect cell's highest level, moved by r²SCAN's step from its k-point to the true top, and the gap of 6.7 eV is DD-RSH-CAM's by our DFT code. DD-RSH-CAM's share of exact exchange falls from 100% at short range to 28% at long range, which is the inverse of the crystal's electronic permittivity, and is half way between at 0.4 Å. Where a band edge is made of d levels whose shell isn't full, DD-RSH-CAM's gap can be far too wide: by 1 to 3 eV in the monoxides from MnO to NiO (Liu et al., 2020, J. Phys.: Condens. Matter 32, 015502). In our tests it is 0.7 eV too wide in TiO₂, whose shell is empty, and in LiCoO₂, whose cobalt has no moment, it is 6.5 eV where HSE06 gives 4.2.", "Only the nearest neighbours are listed, so longer bonds may be left out.", "The remaining notes are on the crystal's structure and ground state.", "In our tests on compounds of Rh, Ir, Pd, Pt or Au with oxygen or a halogen, the gap in r²SCAN was typically 30 to 50% narrower than HSE06's, which may itself be too wide."], "caution": "Some of these results are doubtful; see the notes after them.", "structure": {"cell": {"a": 4.954, "c": 13.646}, "sites": [["Zn", "3a", 0, 0, 0], ["Pd", "3b", 0, 0, 0.5], ["F", "18f", 0.0102, 0.3594, 0.2485]], "relaxed_in": "r²SCAN", "starting_structure": "a measured one from the Crystallography Open Database"}, "values": {"host_band_gap_eV": 6.72, "stable_charges": [0, -1], "further_charges_may_be_stable": true, "transition_levels": [{"charges": "0/-1", "above_valence_band_eV": 2.2, "below_conduction_band_eV": 4.51}]}, "ground_state": {"method": "r²SCAN", "program": "our DFT code", "energy_above_hull_meV_per_atom": 0, "magnetic_order": "none"}, "notes_on_the_results": {"notes": ["As the Fermi level rises through the gap, the defect's charge goes from 0 to −1. (0/−1) lies 2.20 eV above the valence-band top and 4.51 eV below the conduction-band bottom. No positive state was found to be stable in the gap (but no starting structure put a second hole into the first one's distortion).", "Counting from the valence-band top, the study from r²SCAN's energies, in HSE06's gap of 3.9 eV, has (0/−1) at 1.12 eV. That puts (0/−1) 2.75 eV below HSE06's conduction-band bottom. That study's energy at a charge of 0 isn't plain r²SCAN's, whose self-interaction tends to spread a carrier. The trapped hole's energy is taken from its orbital, as calculated in the same structure without that carrier.", "At a charge of −1, it has 6 F at 2.00 to 2.03 Å, where Zn had 6 F at 2.01 Å. At a charge of 0, with one unpaired electron and 84% of the atoms' spin on one F, it has 6 F at 1.90 to 2.26 Å, where Zn had 6 F at 2.01 Å.", "At a charge of 0, DD-RSH-CAM leaves a force of 4.2 eV/Å, net of any in the perfect cell, on an atom, so that state might gain up to some tenths of an eV by relaxing. With self-interaction taken out, the study in r²SCAN traps a hole 1.12 eV from the valence-band top, at a charge of 0. Methods can differ by half an eV or more on such a carrier, even on one structure."]}, "run_times": {"this_property": ["Our DFT code, r²SCAN DFPT permittivity and Born charges with their ground state (8 atoms, 196 k-points, further k-points of its own for the field's response): 8 s on 16 vCPUs (AMD EPYC).", "Our DFT code, RPA@r²SCAN dielectric matrix at one q-point with its ground state (8 atoms, 9 k-points, 868 empty bands, 150 eV screening cutoff): 11 s on 4 vCPUs (AMD EPYC).", "Our DFT code, DD-RSH-CAM single point (8 atoms, 100 k-points): 21 s on 16 vCPUs (AMD EPYC).", "Our DFT code, DD-RSH-CAM's screened stand-in single point with band energies (8 atoms, 100 k-points, bands at 1 k-point): 26 s on 16 vCPUs (AMD EPYC).", "Our DFT code, r²SCAN single point (8 atoms, 100 k-points): 5 s on 4 vCPUs (AMD EPYC).", "Our DFT code, HSE06 single point with band energies (8 atoms, 100 k-points, bands at 1 k-point): 22 s on 16 vCPUs (AMD EPYC).", "Our DFT code, r²SCAN single point with band energies (8 atoms, 6×6×6 k-mesh, bands at 4 k-points): 6 s on 4 vCPUs (AMD EPYC).", "Our DFT code, r²SCAN DFPT Γ-point phonons, permittivity and Born charges with their ground state (8 atoms, 196 k-points, further k-points of its own for the field's response): 17 s on 16 vCPUs (AMD EPYC).", "pydefect, finite-size charge corrections, 14 runs: 2 to 3 s each on 4 vCPUs, summing to 33 s.", "Its runs, timed or not, include those on the perfect crystal, and the semilocal search for the defect's structures."]}}